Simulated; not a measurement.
{"formula": "CuFeS2", "space_group": "I-42d", "property": "relaxed structure and ground state", "method": {"name": "PBE+U (U = 3.5 eV on Fe)", "program": "dft", "in_general": "The crystal is relaxed with density functional theory in a plane-wave PAW code, using PBE+U, with spin. That is PBE, a GGA functional, with Dudarev's U of 2.4 eV on V, 2.8 eV on Cr, 3.9 eV on Mn, 3.5 eV on Fe, 3.32 eV on Co, 6.2 eV on Ni, 4.38 eV on Mo and 6.2 eV on W. DFT starts from a learned potential's guess (PET-MAD or PET-OMat) where that lies near the starting structure, and from the starting structure too where the guess goes far. A few collinear magnetic orders are tried wherever a moment survives, and the relaxation keeps the starting symmetry unless such an order, or an order of the orbitals, lowers it. All this is at 0 K, for perfectly ordered crystals, without zero-point energy, spin–orbit coupling or long-range dispersion forces. Each U acts on the metal's d orbitals, made orthogonal to its neighbours' orbitals. The values are those that Wang et al. use (2021, Sci. Rep. 11, 15496), but we refitted V's, Cr's and Fe's to measured enthalpies, since theirs act on other orbitals and are too strong on these. With a U the d electrons can settle in several states, so the DFT code searches for the lowest within the cell. Where its orbitals have less symmetry than the crystal, the atoms are free to follow.", "caveats": ["The U was chosen for oxides and halides, and favours moments. In our tests of r²SCAN+U the alloy FeAl, which has no magnetic order, got 2.7 μB on Fe."]}, "notes": ["The U was chosen for oxides and halides, and favours moments. In our tests of r²SCAN+U the alloy FeAl, which has no magnetic order, got 2.7 μB on Fe."], "caution": "Some of these results are doubtful; see the notes after them.", "values": {"volume_Å3_per_atom": 19.12, "density_g_per_cm3": 3.98, "band_gap_eV": 0.0, "magnetic_order": "ferrimagnetic", "net_spin_moment_μB_per_formula_unit": 3.0, "largest_atomic_spin_moment_μB": 3.26}, "structure": {"cell": {"a": 5.255, "c": 11.077}, "sites": [["Cu", "4a", 0, 0, 0], ["Fe", "4b", 0, 0, 0.5], ["S", "8d", 0.2396, 0.25, 0.125]], "relaxed_in": "PBE+U (U = 3.5 eV on Fe)", "starting_structure": "a measured one from the Crystallography Open Database", "before_relaxation": {"space_group": "I-42d", "cell": {"a": 5.289, "c": 10.422}, "sites": [["Cu", "4a", 0, 0, 0], ["Fe", "4b", 0, 0, 0.5], ["S", "8d", 0.2574, 0.25, 0.125]]}}, "measured": ["Measured at an unlisted temperature: a = 5.289 Å and c = 10.422 Å (Elliot, Acta Crystallographica B, 2010; COD 2104742). The relaxed volume is 4.9% larger. In the measured cell, the relaxed fractional coordinates put every atom within 0.10 Å of its measured place."], "notes_on_the_results": {"notes": ["Relaxed CuFeS₂: space group I-42d, 8 atoms in the primitive cell, 19.12 Å³ per atom, 3.98 g/cm³", "Neighbours: Cu has 4 S at 2.29 Å [CuS₄ tetrahedron, angles 105 to 112°]. Fe has 4 S at 2.35 Å [FeS₄ tetrahedron]. S has 2 Cu at 2.29 Å and 2 Fe at 2.35 Å. The shortest Cu–Fe distance is 3.72 Å, Cu–Cu 3.82 Å and Fe–Fe 3.82 Å.", "Formation energy: not given, since in PBE+U it is measured from an energy of Fe fitted to oxides and halides, which may not hold here. In our tests in r²SCAN+U such fitted energies put FeS₂, MoS₂, VN, WC and NiAl 0.3 to 0.6 eV per atom above their measured enthalpies.", "Energy above competing phases: not given, for the same reason.", "Magnetism: ferrimagnetic, with a net moment of 3.00 μB per formula unit (μ₀M = 0.457 T). The moments within atomic spheres, whose radii are about 0.4 of each atom's shortest bond and so grow with it, are Cu −0.27, Fe 3.26, S −0.11 μB.", "This is the lowest state found from eight collinear starts. On the structure relaxed from parallel spins, rougher runs with fewer k-points give the states these energies in meV per Fe, by the share of Fe–Fe pairs that are opposed: parallel on Fe with Cu opposed, 0; half at 3.82 Å, all at 5.26 Å and half at 6.50 Å, +30; half at 3.82 Å, none at 5.26 Å and half at 6.50 Å, +38; all at 3.82 Å, none at 5.26 Å and all at 6.50 Å, +44. With each relaxed and with the full k-points, the best other state whose large spins aren't parallel lies 31 meV per Fe higher. The list leaves out further states, from +45 up.", "The Fe ions lie on a symmetry axis with their d level partly filled, and no run started from a Jahn–Teller distortion that alternates from ion to ion. So PBE+U could have missed a gap that needs such a distortion, or an order of the orbitals or charges.", "Occupations of the d shells' natural orbitals, out of 1 for each spin, with U = 3.5 eV on Fe: Fe, majority 0.99 × 2, 0.98 × 3 and minority 0.98, 0.16 × 2, 0.10, 0.06.", "These electrons may settle in several states, and this is the lowest that a search found in this cell.", "Band gap (PBE+U): none, so it is a metal. The density of states at the Fermi level, averaged over about 0.1 eV, is 0.43 per eV per atom. Its spin polarisation is 90%, in favour of the majority spin. It is a half-metal: the minority spin has a gap of 1.73 eV, with the Fermi level 0.05 eV above the gap's lower edge. But the average reaches an edge of that gap, so the polarisation isn't a half-metal's 100% in the other spin, and the crystal may only be near one."], "on_the_method": {"caveats": ["Formation energy: not given, since in PBE+U it is measured from an energy of Fe fitted to oxides and halides, which may not hold here. In our tests in r²SCAN+U such fitted energies put FeS₂, MoS₂, VN, WC and NiAl 0.3 to 0.6 eV per atom above their measured enthalpies."]}}, "run_times": {"this_calculation": ["PBE+U single point, 12 runs: from 4 s (8 atoms, 32 k-points, spin-polarised, light settings) to 70 s (16 atoms, 100 k-points, spin-polarised, light settings) on 4 vCPUs (AMD EPYC), summing to 4.4 min.", "PBE+U single point, 5 runs (spin-polarised): from 48 s (16 atoms, 128 k-points, light settings) to 8.8 min (32 atoms, 108 k-points, light settings) on 16 vCPUs, summing to 14 min.", "PBE+U search for the lowest filling of the orbitals, 2 runs (8 atoms, 16 k-points, spin-polarised, light settings): 5 to 27 s each on 4 vCPUs (AMD EPYC).", "PBE+U relaxation, 2 runs (8 atoms, 245 k-points, spin-polarised): 29 s (2 steps) and 86 s (7 steps) on 4 vCPUs (AMD EPYC).", "PBE+U relaxation (16 atoms, 128 k-points, spin-polarised, 4 steps): 3.5 min on 16 vCPUs (Intel Xeon).", "PBE+U single point with band energies (8 atoms, 600 k-points, bands at 153 k-points, spin-polarised): 37 s on 16 vCPUs (Intel Xeon).", "PBE+U single point with band energies (8 atoms, 600 k-points, bands at 38 k-points, spin-polarised): 46 s on 4 vCPUs (AMD EPYC).", "Together these used 5.3 vCPU-hours."]}}